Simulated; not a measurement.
{"formula": "Y4MgSe5", "space_group": "I4/m", "property": "band gap", "method": {"name": "HSE06, without phonons or spin–orbit coupling", "program": "dft", "known_error": "In our tests HSE06 closed several narrow gaps, of up to 0.3 eV, and an optical one of 0.75 eV. A zero can also be false where the real crystal has a lower symmetry."}, "notes": ["The calculation keeps the crystal's symmetry, so it could miss a gap that needs orbitals or charges to order, or atoms to pair."], "values": {"band_gap_eV": 0.0}, "structure": {"cell": {"a": 9.033, "c": 5.72}, "sites": [["Y", "8h", 0.1958, 0.4037, 0], ["Mg", "2a", 0, 0, 0], ["Se", "2b", 0, 0, 0.5], ["Se", "8h", 0.0965, 0.7158, 0]], "relaxed_in": "r²SCAN", "starting_structure": "a calculated one from the Alexandria database"}, "ground_state": {"method": "r²SCAN", "program": "dft", "energy_above_hull_meV_per_atom": 83, "band_gap_eV": 0.0, "magnetic_order": "none"}, "run_times": {"this_property": ["HSE06 single point with band energies (10 atoms, 81 k-points, bands at 6 k-points): 25 s on 16 vCPUs (AMD EPYC)."]}}